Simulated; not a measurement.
{"formula": "Li3La2NpS6", "space_group": "C2/m", "property": "magnetic ground state among collinear orders", "method": {"name": "r²SCAN", "program": "dft", "known_error": "On compounds of Ce, Yb and the actinides in our tests, it told rightly whether a magnet has a net moment or is an antiferromagnet in 29 of 41, and gave moments to 30 of 43 that have no magnetic order."}, "notes": ["The moments are spins alone, and a site's is that within a sphere whose radius is about 0.4 of its atom's shortest bond.", "The values with spin–orbit coupling rest on a further run, with no atom moved and the spins started along c. All the others leave it out. A small change in an actinide's spin doesn't show that the coupling matters little.", "A partly filled 5f shell has several states in r²SCAN, and a calculation can end in one that is up to 0.1 eV per atom above the lowest, with another gap and another ranking of the magnetic orders.", "The moments on neptunium are the spins alone, without the orbital moment, which opposes the spin and is usually as large or larger. The real moments on neptunium, and their order, may be quite different, or they may vanish.", "r²SCAN puts the filled 5f levels of neptunium too high and the empty ones too low, so the real gap may be much wider than r²SCAN's.", "With spin–orbit coupling a gap in r²SCAN is usually too narrow, so it needn't be nearer the real one than the gap without."], "caution": "Some of these results are doubtful; see the notes after them.", "structure": {"cell": {"a": 7.125, "b": 12.398, "c": 6.616, "beta": 110.62}, "sites": [["Li", "2a", 0, 0, 0], ["Li", "4g", 0, 0.3452, 0], ["La", "4h", 0, 0.1675, 0.5], ["Np", "2d", 0, 0.5, 0.5], ["S", "4i", 0.2565, 0, 0.7547], ["S", "8j", 0.2463, 0.3375, 0.7555]], "relaxed_in": "r²SCAN", "starting_structure": "a calculated one from the Alexandria database"}, "values": {"magnetic_order": "antiferromagnetic", "kind_of_order_is_decided_in_this_method": false, "net_moment_μB_per_formula_unit": 0.0, "site_moments_μB": {"Np": [3.6, -3.6]}, "with_spin_orbit": {"sizes_of_spin_moments_μB": {"Np": 3.46}}, "without_it_on_the_same_k_points": {"sizes_of_spin_moments_μB": {"Np": 3.6}}, "list_of_orders": [{"order": "the ground state's order (spins opposed in none of the Np–Np pairs at 6.62 Å, all at 7.12 Å and half at 7.15 Å)", "energy_meV_per_magnetic_atom": -0.9}, {"order": "spins opposed in all of the Np–Np pairs at 6.62 Å, all at 7.12 Å and half at 7.15 Å", "energy_meV_per_magnetic_atom": -0.4}, {"order": "parallel spins", "energy_meV_per_magnetic_atom": 0}, {"order": "spins opposed in none of the Np–Np pairs at 6.62 Å, none at 7.12 Å and all at 7.15 Å", "energy_meV_per_magnetic_atom": 0.1}]}, "ground_state": {"method": "r²SCAN", "program": "dft", "energy_above_hull_meV_per_atom": 52}, "notes_on_the_results": {"notes": ["By their coarse meshes of k-points, the list's energies can be several meV off.", "The magnetic order is undecided, since the orders that were compared may have ended in different structures or states. The values are for the one that ends lowest. Spins are parallel out to 6.62 Å, and opposed in all of the Np–Np pairs at 7.12 Å and in half at 7.15 Å. The spins form alternating (110) layers, 5.9 Å apart. With its spins parallel, the net moment is 4.00 μB per formula unit, which counts the spin outside the spheres too.", "This is the lowest state found from six collinear starts. The list's distances and energies, per Np, are from rougher runs with fewer k-points, on the structure relaxed from parallel spins. With the two compared states relaxed and with the full k-points, this state lies 25 meV per Np below parallel spins. The list leaves out further states, from +0.2 up.", "The spins lie far apart for so large a coupling. So the final difference probably comes from a distortion or a state that only one of the orders reached."]}}